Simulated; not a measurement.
{"formula": "Cs2PuBr4Cl2", "space_group": "C2/m", "property": "refractive index and optical absorption", "method": {"name": "r²SCAN+rVV10 by independent particles, moved to HSE06's gap, without excitons, local fields, phonons or spin–orbit coupling", "program": "dft", "known_error": "We have no test on magnets, and in our tests on 54 other crystals with direct gaps over 1.2 eV, it missed the refractive index measured below the gap by 3% on average."}, "notes": ["Spin–orbit coupling, which is left out, splits a partly filled f shell, and may change the gap and this spectrum markedly.", "The onsets share the error of HSE06's gap. We have no test on such magnets, and in our tests on four magnetic dioxides of actinides HSE06 missed the measured gap by 0.3 eV on average.", "The remaining notes are on the crystal's structure and ground state.", "A partly filled 5f shell has several states in r²SCAN, and a calculation can end in one that is up to 0.1 eV per atom above the lowest, with another gap and another ranking of the magnetic orders.", "r²SCAN puts the filled 5f levels of plutonium too high and the empty ones too low, so the real gap may be much wider than r²SCAN's, as it was by 1.5 to 2 eV in our tests of three dioxides.", "r²SCAN+rVV10 can choose the wrong magnetic order, or give one to a crystal that really has none."], "caution": "Some of these results are doubtful; see the notes after them.", "values": {"refractive_index_at_long_wavelengths": 1.85, "electronic_permittivity": 3.44, "refractive_index_at_589_nm": 1.94, "refractive_index_at_589_nm_by_polarisation": {"at 31° from c": 1.87, "at 21° from b": 1.95, "at 34° from a": 1.99}, "birefringence_at_long_wavelengths": 0.077, "birefringence_at_589_nm": 0.122, "abbe_number": null, "onset_of_direct_absorption_at_1_per_μm_eV": 2.33, "onset_above_band_gap_eV": 0.03, "onset_of_direct_absorption_at_10_per_μm_eV": 3.45, "direct_absorption_at_589_nm_per_μm": 0, "efficiency_of_an_ideal_solar_cell_0.5_μm_thick_by_direct_absorption_percent": 11.7}, "structure": {"cell": {"a": 13.209, "b": 7.654, "c": 6.183, "beta": 91.64}, "sites": [["Cs", "4i", 0.3301, 0, 0.7409], ["Pu", "2a", 0, 0, 0], ["Br", "8j", 0.0888, 0.2549, 0.7548], ["Cl", "4i", 0.1653, 0, 0.2357]], "relaxed_in": "r²SCAN+rVV10", "starting_structure": "a calculated one from the Alexandria database"}, "ground_state": {"method": "r²SCAN+rVV10", "program": "dft", "energy_above_hull_meV_per_atom": 6, "magnetic_order": "antiferromagnetic", "kind_of_order_is_decided_in_this_method": false}, "notes_on_the_results": {"notes": ["Every transition is moved up by 1.16 eV, which makes the least direct gap 2.31 eV, as in HSE06. That is also its band gap, to within 0.02 eV.", "The transition across r²SCAN+rVV10's least direct gap is forbidden or nearly so: its Kane energy 2|p|²/m is under 0.01 eV. No transition at that point up to 3.0 eV higher has a mean Kane energy of 1 eV.", "Some polarisation reaches 1 per μm at 2.31 eV, and at 2.80 eV all of them do, a spread of 0.49 eV. The first polarisation lies at 29° from a and the last at 39° from b, 80° apart. In between, the strongest absorption falls back to 0.79 per μm, at 2.46 eV.", "Up to 9 eV, the mean ε₂, smoothed by 0.1 eV, has 5 peaks, of which the lowest in energy and the most prominent are 0.89 at 3.5 eV, 1.5 at 4.9 eV, 2.5 at 6.3 eV and 2.2 at 7.6 eV.", "The mean index rises by 0.0876 from 656 to 486 nm, for an Abbe number of 10.7, which doesn't count, since the crystal absorbs at or near those wavelengths.", "Sunlight (AM1.5G) offers 8.9 mA/cm² above the band gap of 2.30 eV, of which a film 500 nm thick on a mirror, with no reflection at its front, absorbs 6.4. With only the radiative loss of a perfect absorber with that gap, a film's efficiency would be 11.7%. That is as uncertain as the absorption near the edge.", "The shift exceeds the gap that it corrects, so the strength of the absorption near the edge is uncertain. Where that absorption is strong, the index is uncertain too, even at long wavelengths. In a magnet one shift for all transitions is crude, and those within an ion's own shell, which colour many such crystals, are missing. With Pu, spin–orbit coupling could lower the edge by anything from almost nothing to about 1.2 eV, and no value from this spectrum is corrected for that. If p, d or f levels of Pu form a band edge, spin–orbit coupling mixes them, which can brighten a weak or forbidden transition, though not one that parity forbids, and can shrink the spread between polarisations. r²SCAN+rVV10 misplaces the f levels of Pu, so the transitions from or to them are unreliable.", "The remaining notes are on the crystal's structure and ground state.", "The ground state's moments on plutonium are the spins alone, without the orbital moments that spin–orbit coupling brings. The real moments on plutonium, and their order, may be quite different, or they may vanish.", "The magnetic order is undecided, since the lowest states are too close to rank with confidence.", "The gap depends on the order: in r²SCAN+rVV10 and on the same k-points, another state, with a net moment of 4.0 μB per formula unit, has a gap that is 0.07 eV narrower."]}, "run_times": {"this_property": ["HSE06 single point with band energies, 2 runs (18 atoms, 16 k-points, bands at 5 k-points, spin-polarised): 11 to 53 min each on 32 vCPUs (Intel Xeon).", "PBEsol+U single point, 2 runs (18 atoms, 4 k-points, spin-polarised): 12 to 29 s each on 4 vCPUs (AMD EPYC).", "PBEsol+U search for the lowest filling of the orbitals (18 atoms, 4 k-points, spin-polarised, light settings): 39 s on 4 vCPUs (AMD EPYC).", "r²SCAN+rVV10 single point with independent-particle optics, 2 runs (18 atoms, 108 k-points, spin-polarised): 4.9 min (1 k-point for the optics, 55 empty bands) and 72 min (131 empty bands, k·p interpolation between the k-points) on 16 vCPUs (Intel Xeon).", "Together these used 55 vCPU-hours."]}}